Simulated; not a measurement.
{"formula": "Na3Tl3MgCl8", "space_group": "R-3m", "property": "spin–orbit splittings at the band edges", "method": {"name": "r²SCAN with spin–orbit coupling", "program": "dft", "known_error": "In our tests on 11 semiconductors with no atom heavier than tellurium, r²SCAN's split-off energies were typically 5% under the measured ones (in Carrier and Wei, arXiv:cond-mat/0403409), while its gaps are usually too narrow, and its spin splittings have had only one test against measurement (Sakano et al., arXiv:1205.3005)."}, "notes": ["The bands, and so the gap, were made self-consistent with spin–orbit coupling, with no atom moved.", "The crystal has an inversion, which with time reversal keeps every level twofold, so no band's spins are split.", "Coordinates of k are in the reciprocal axes of the conventional cell.", "The remaining notes are on the crystal's structure and ground state.", "Without spin–orbit coupling, the gap in r²SCAN+rVV10 of a halide of Tl or Pb is typically about 10% too narrow.", "With spin–orbit coupling a gap in r²SCAN+rVV10 is usually too narrow, so it needn't be nearer the real one than the gap without."], "structure": {"cell": {"a": 7.976, "c": 22.165}, "sites": [["Na", "9d", 0.5, 0, 0.5], ["Tl", "9e", 0.5, 0, 0], ["Mg", "3b", 0, 0, 0.5], ["Cl", "6c", 0, 0, 0.2359], ["Cl", "18h", 0.152, 0.848, 0.5644]], "relaxed_in": "r²SCAN+rVV10", "starting_structure": "a calculated one from the Alexandria database"}, "values": {"r²SCAN_gap_without_the_coupling_eV": 3.26, "r²SCAN_gap_with_the_coupling_eV": 3.09, "valence_top_at": "zone-boundary point k = (0, 0, 1.5)", "conduction_bottom_at": "Γ", "valence_spin_splitting_meV": 0, "valence_spin_splitting_coefficient_α_eV_Å": 0, "conduction_spin_splitting_meV": 0, "conduction_spin_splitting_coefficient_α_eV_Å": 0}, "ground_state": {"method": "r²SCAN+rVV10", "program": "dft", "energy_above_hull_meV_per_atom": 40, "magnetic_order": "none"}, "notes_on_the_results": {"notes": ["Without the coupling, neither edge is a threefold level that lies clear of the other bands, so no split-off energy is given."]}, "run_times": {"this_property": ["r²SCAN single point, 2 runs (15 atoms): 7 s (25 k-points) and 17 s (100 k-points) on 4 vCPUs (Intel Xeon).", "r²SCAN single point with band energies (15 atoms, 25 k-points, bands at 38 k-points): 4 s on 16 vCPUs (AMD EPYC).", "r²SCAN single point with band energies (15 atoms, 25 k-points, bands at 6 k-points): 8 s on 4 vCPUs (Intel Xeon).", "r²SCAN+SOC single point with band energies (15 atoms, 25 k-points, with a search for the band edges over many further k-points): 14 s on 16 vCPUs (Intel Xeon).", "Together these used 6.9 vCPU-minutes."]}}